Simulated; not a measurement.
{"formula": "CrSnS2", "space_group": "C2/m", "property": "Mössbauer parameters", "of": {"nucleus": "119Sn"}, "method": {"name": "r²SCAN", "program": "dft", "known_error": "In our tests its isomer shifts missed 27 measured ones by 0.12 mm/s on average, and its splittings were typically a quarter off, and too large for tin(II)."}, "notes": ["The parameters are for atoms at rest. Velocities are for the γ ray of 23.87 keV. The splitting has the sign of eQVzz, for the excited level's tabulated quadrupole moment Q of −132 mb (Stone, IAEA, INDC(NDS)-0833, 2021).", "The hyperfine field rests on the calculated magnetic order, leaves out its orbital and dipolar parts, and isn't given as a value. At Sb in Pd₂MnSb it was 15% too large (Phys. Rev. C 13, OSTI 7362589).", "The isomer shift is against CaSnO₃ or SnO₂, from the density at the nucleus by a straight line that is fitted to the measured shifts of 27 sites. How well it ranks similar crystals hasn't been tested.", "Spin–orbit coupling is left out, which can move the gradients at and beside Sn. In our tests it moved some heavy elements' by next to nothing, and Bi's in Bi₂Se₃ by over half.", "The gradients are those of the magnetic state, whose order, uneven filling of the orbitals or slight distortion can give a site a gradient or an asymmetry that the structure's symmetry forbids.", "A range runs over a site's atoms, which the magnetic state makes differ.", "The remaining notes are on the crystal's structure and ground state.", "Without a U, r²SCAN can turn an insulating sulfide or selenide with moments into a metal, as r²SCAN did GaV₄S₈ in our tests, though most such metals had no gap in HSE06 either.", "r²SCAN can give a metal moments that are too large, or that the real one lacks, and can choose the wrong order."], "caution": "The crystal's structure or ground state is in some doubt; see the notes after the results.", "values": {"sites": {"Sn": {"isomer_shift_mm_per_s": {"from": 2.94, "to": 2.98}, "quadrupole_splitting_mm_per_s": {"from": -0.36, "to": -0.24}, "Vzz_1e21_V_per_m2": {"from": 2.76, "to": 4.23}, "asymmetry": {"from": 0.36, "to": 0.6}, "Vzz_axis": "towards a neighbouring S", "contact_hyperfine_field_T": null}}}, "structure": {"cell": {"a": 5.95, "b": 3.471, "c": 8.324, "beta": 103.74}, "sites": [["Cr", "2a", 0, 0, 0], ["Sn", "2d", 0, 0.5, 0.5], ["S", "4i", 0.3887, 0, 0.1614]], "relaxed_in": "r²SCAN", "starting_structure": "a calculated one from the Alexandria database"}, "ground_state": {"method": "r²SCAN", "program": "dft", "energy_above_hull_meV_per_atom": 39, "magnetic_order": "antiferromagnetic"}, "notes_on_the_results": {"notes": ["At Sn, a coarser mesh of k-points changes the quadrupole splitting by 0.03 mm/s.", "At Sn the calculation gives a contact hyperfine field of size 0.0 to 15.6 T.", "By Löwdin's projections, Sn's valence shell holds 1.70 s and 2.03 p electrons, of which the p orbital along the axis of Vzz holds 0.58 electrons, and the two across it 0.72 each on average. These counts move charge from anions to cations, so they compare only between sites with like neighbours, and to about 0.03 electron. In our tests an imbalance of under 0.2 electron followed the gradient poorly. In a few test crystals an s electron was worth about +3.6 mm/s of shift, and a p electron −0.4.", "The remaining notes are on the crystal's structure and ground state.", "The crystal's structure is within 0.1 Å of space group R-3m.", "The crystal's relaxation began in space group C2/c with 8 atoms in the primitive cell, and ended within 0.03 Å of the higher symmetry of space group C2/m.", "In its magnetic order, a distortion shifts atoms by up to 0.03 Å, which is averaged out in the structure that is given."]}, "run_times": {"this_property": ["r²SCAN single point with electric field gradients, 2 runs (32 atoms, spin-polarised): 56 s (84 k-points) and 1.7 min (160 k-points) on 16 vCPUs (Intel Xeon).", "r²SCAN single point (32 atoms, 192 k-points, spin-polarised): 2.5 min on 16 vCPUs (Intel Xeon).", "Together these used 82 vCPU-minutes."]}}